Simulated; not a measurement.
{"formula": "C15H10ClFO", "space_group": "P-1", "property": "relaxed structure and formation energy", "method": {"name": "r²SCAN+rVV10", "program": "dft", "known_error": "On molecular and organic crystals with hydrogen in our tests, none with a Hubbard U, it put 14 formation energies 0.1 eV per atom below their measured enthalpies, and made volumes 5% too small, on average. Its competing phases and elements may have used any of our builds. Put on one zero, their energies agreed within 0.13 meV per atom in nine of ten, but about one magnetic run in fifty ended in another state."}, "notes": ["The hull is built from a list of measured and predicted phases of these elements, in the same method. Most of those were relaxed by a learned potential and then loosely by DFT, which in a few left the potential's cell as it was.", "The formation energy leaves out zero-point energy, which matters with so much hydrogen.", "The cohesive energy is relative to free atoms, and not to free molecules.", "An organic compound can lie far above the hull and still keep, since its bonds change only over high barriers.", "The groups are judged by their atoms' distances, and leave out bonds to metals.", "A label such as C1 counts that element's sites, in the structure's order.", "The formation energy is relative to graphite, H₂ molecules, O₂ molecules, Cl₂ molecules and F₂ molecules.", "Our list of phases has no other structure of this formula, so none was compared.", "In a crystal of molecules, the gap in r²SCAN+rVV10 was typically 35 to 45% narrower than by G₀W₀ in our tests."], "values": {"formation_energy_eV_per_atom": -0.131, "energy_above_hull_meV_per_atom": 231, "cohesive_energy_eV_per_atom": 5.28, "band_gap_eV": 2.26, "gap_is_direct": true, "least_direct_gap_eV": 2.26, "density_g_per_cm3": 1.54, "volume_Å3_per_atom": 10.02, "magnetic_order": "none", "covalent_groups_of_non_metals_per_formula_unit": {"C15H10ClFO": 1}, "dimensions_of_bonding": 0, "is_polar": false, "nearest_neighbours_Å": {"C–H": 1.08, "C–O": 1.23, "C–C": 1.35, "C–F": 1.35, "C–Cl": 1.73}, "neighbours": {"C1, C3, C4, C5, C7, C8, C9, C10, C12 and C13": "1 H at 1.08 to 1.09 Å and 2 C at 1.35 to 1.47 Å (C–C–C 118 to 127°)", "C2": "2 C at 1.39 Å (121° apart) and 1 Cl at 1.73 Å", "C6 and C14": "3 C at 1.40 to 1.48 Å", "C11": "1 F at 1.35 Å and 2 C at 1.38 Å", "C15": "1 O at 1.23 Å and 2 C at 1.47 and 1.48 Å", "H1, H2, H3, H4, H5, H6, H7, H8, H9 and H10": "1 C at 1.08 to 1.09 Å", "O": "1 C at 1.23 Å", "Cl": "1 C at 1.73 Å", "F": "1 C at 1.35 Å"}, "lowest_mixture_of_other_formulas": [{"formula": "C", "share_of_atoms": 0.482}, {"formula": "CH4", "space_group": "I-43m", "share_of_atoms": 0.268, "formation_energy_eV_per_atom": -0.258, "structure_is_from": "the Materials Project"}, {"formula": "(H3O)Cl", "space_group": "R3m", "share_of_atoms": 0.179, "formation_energy_eV_per_atom": -0.969, "structure_is_from": "the Materials Project"}, {"formula": "HF", "space_group": "Cmc2_1", "share_of_atoms": 0.071, "formation_energy_eV_per_atom": -1.678, "structure_is_from": "our own calculations"}], "energy_above_that_mixture_meV_per_atom": 231}, "structure": {"cell": {"a": 5.838, "b": 7.377, "c": 13.299, "alpha": 82.2, "beta": 85.01, "gamma": 82.29}, "sites": [["C", "2i", 0.0092, 0.0245, 0.1652], ["C", "2i", 0.0697, 0.0961, 0.6603], ["C", "2i", 0.132, 0.0647, 0.7606], ["C", "2i", 0.1327, 0.958, 0.3667], ["C", "2i", 0.1966, 0.5771, 0.7291], ["C", "2i", 0.2152, 0.0816, 0.1899], ["C", "2i", 0.2385, 0.4888, 0.8259], ["C", "2i", 0.2734, 0.046, 0.2915], ["C", "2i", 0.3324, 0.2388, 0.0177], ["C", "2i", 0.3572, 0.582, 0.2281], ["C", "2i", 0.3792, 0.5801, 0.6556], ["C", "2i", 0.371, 0.1726, 0.1151], ["C", "2i", 0.3971, 0.4981, 0.3256], ["C", "2i", 0.4624, 0.4085, 0.8481], ["C", "2i", 0.4809, 0.6853, 0.0495], ["H", "2i", 0.0419, 0.9491, 0.9123], ["H", "2i", 0.0261, 0.6428, 0.71], ["H", "2i", 0.0966, 0.4859, 0.8842], ["H", "2i", 0.1805, 0.9302, 0.4445], ["H", "2i", 0.1666, 0.2362, 0.9873], ["H", "2i", 0.1853, 0.6451, 0.2095], ["H", "2i", 0.2884, 0.1123, 0.7797], ["H", "2i", 0.2608, 0.4949, 0.3864], ["H", "2i", 0.4316, 0.0893, 0.3119], ["H", "2i", 0.4618, 0.8108, 0.8595], ["O", "2i", 0.2802, 0.7016, 0.0241], ["Cl", "2i", 0.2487, 0.2065, 0.5677], ["F", "2i", 0.3363, 0.6618, 0.5609]], "relaxed_in": "r²SCAN+rVV10", "before_relaxation": {"source": "a measured one from the Crystallography Open Database", "space_group": "P-1", "cell": {"a": 5.888, "b": 7.493, "c": 13.602, "alpha": 80.35, "beta": 85.48, "gamma": 83.54}, "sites": [["C", "2i", 0.0128, 0.0221, 0.1673], ["C", "2i", 0.0645, 0.0965, 0.6598], ["C", "2i", 0.1274, 0.0672, 0.7582], ["C", "2i", 0.1364, 0.9598, 0.3657], ["C", "2i", 0.197, 0.5785, 0.7315], ["C", "2i", 0.2175, 0.0814, 0.1903], ["C", "2i", 0.2416, 0.4889, 0.8272], ["C", "2i", 0.2763, 0.0481, 0.2901], ["C", "2i", 0.3352, 0.2348, 0.0182], ["C", "2i", 0.3645, 0.5869, 0.2288], ["C", "2i", 0.3726, 0.5795, 0.6581], ["C", "2i", 0.3741, 0.1724, 0.1141], ["C", "2i", 0.4079, 0.5019, 0.325], ["C", "2i", 0.4615, 0.4063, 0.8478], ["C", "2i", 0.4793, 0.6876, 0.0505], ["H", "2i", 0.029, 0.957, 0.8984], ["H", "2i", 0.0524, 0.6363, 0.7173], ["H", "2i", 0.125, 0.484, 0.8776], ["H", "2i", 0.1766, 0.939, 0.4317], ["H", "2i", 0.1923, 0.2297, 0.9947], ["H", "2i", 0.2177, 0.6402, 0.2149], ["H", "2i", 0.2621, 0.1071, 0.7738], ["H", "2i", 0.2937, 0.4995, 0.3764], ["H", "2i", 0.412, 0.086, 0.3061], ["H", "2i", 0.4837, 0.8114, 0.8654], ["O", "2i", 0.2808, 0.7033, 0.0261], ["Cl", "2i", 0.243, 0.2066, 0.5668], ["F", "2i", 0.3277, 0.6635, 0.5644]]}}, "measured": ["Measured at 100 K: a = 5.888 Å, b = 7.493 Å, c = 13.602 Å, α = 80.35°, β = 85.48° and γ = 83.54° (Fun et al., Acta Crystallographica E, 2012; COD 2233840). The relaxed volume is 4.4% smaller. In the measured cell, the relaxed fractional coordinates put every atom but H within 0.08 Å of its measured place, and every H within 0.23 Å. A measured place of H is often rough, above all where it was found with X-rays, which hardly see H and put it too near the atom that it is bonded to."], "notes_on_the_results": {"notes": ["DFT reaches this structure both by itself and after a learned potential has taken the relaxation's first steps. No distortion of lower symmetry was looked for, except any that an order of spins or orbitals brings, so the crystal may be unstable against one.", "The strongest bonds, judged by their lengths, form separate C₁₅H₁₀OClF groups, and the shortest contact between those is H–H at 2.42 Å. Between atoms other than H it is Cl–F at 3.03 Å.", "No moments survive from a start with parallel spins.", "The band gap is direct, at the zone-boundary point k = (0.5, 0.5, 0). The conduction bands are as low at the zone-boundary point k = (0.5, 0.5, 0.5), to within 0.01 eV. Here k is in the reciprocal axes of the conventional cell."]}, "run_times": {"relaxation_and_ground_state": ["The learned potential PET-MAD, first guess at the structure, which DFT may not use (56 atoms): 44 s on 4 vCPUs (AMD EPYC).", "r²SCAN+rVV10 single point, 2 runs (56 atoms, 18 k-points, spin-polarised): 12 to 18 s each on 16 vCPUs (AMD EPYC).", "r²SCAN+rVV10 relaxation, 5 runs (56 atoms): from 6 s (18 k-points, 2 steps) to 33 s (80 k-points, 2 steps) on 16 vCPUs, summing to 1.9 min.", "r²SCAN+rVV10 single point with band energies, 3 runs (56 atoms, 18 k-points): from 11 s (bands at 15 k-points) to 18 s (bands at 62 k-points) on 16 vCPUs (AMD EPYC), summing to 47 s.", "Together these used 54 vCPU-minutes."]}}